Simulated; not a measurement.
{"formula": "CuAlSnSe4", "space_group": "I-4", "property": "point defect", "of": {"defect": "interstitial H"}, "method": {"name": "HSE06 supercell at one k-point, with the atoms held where r²SCAN+rVV10 left them after a search in PBEsol, and corrected for its size", "program": "VASP 6.6.1, with our DFT code for the band gap and the permittivities, and pydefect 0.10.1 for the correction", "known_error": "Hydrogen's levels were 0.09 eV from measured ones on average in eight semiconductors."}, "notes": ["Charges from +1 to −1 were calculated, in a supercell of 56 atoms whose images lie 11.1 Å apart. There, at one mean-value k-point, away from Γ, VASP relaxed eleven defect structures with PBEsol, and then, with r²SCAN+rVV10, the best at each charge that the defect held. A relaxation stops, often at its first step in the second functional, once it is predicted to gain under 4 meV more in the first or 8 meV in the second, and that gain is counted. One that runs out of steps may have up to 50 meV left. The size correction (after Kumagai and Oba) uses a static permittivity of 10.0 to 11.6 by axis.", "Only its likeliest places were calculated, so a lower one may have been missed. Only the nearest neighbours are listed, so longer bonds may be left out.", "The remaining notes are on the crystal's structure and ground state.", "r²SCAN+rVV10 puts Cu's and Ag's filled d levels too high, so such a compound's gap is typically 0.6 to 1.1 eV too narrow, and can close."], "structure": {"cell": {"a": 5.561, "c": 11.12}, "sites": [["Cu", "2a", 0, 0, 0], ["Al", "2b", 0, 0, 0.5], ["Sn", "2c", 0, 0.5, 0.25], ["Se", "8g", 0.2257, 0.2719, 0.6244]], "relaxed_in": "r²SCAN+rVV10", "starting_structure": "a calculated one from the Materials Project"}, "values": {"host_band_gap_eV": 1.59, "stable_charges": [1, -1], "further_charges_may_be_stable": true, "transition_levels": [{"charges": "+1/-1", "above_valence_band_eV": 1.29, "below_conduction_band_eV": 0.29}]}, "ground_state": {"method": "r²SCAN+rVV10", "program": "our DFT code", "energy_above_hull_meV_per_atom": 11, "magnetic_order": "none"}, "notes_on_the_results": {"notes": ["VASP then ran HSE06 on three of the defect's structures and on the perfect cell, with the atoms held. Those are the states that were stable in r²SCAN or might become so, and the hybrid hasn't tested any other charge. The valence-band top is the perfect cell's highest level, moved by r²SCAN's step from its k-point to the true top, and the gap of 1.6 eV is HSE06's by our DFT code. These values leave out spin–orbit coupling, which narrows the ground state's gap by 0.04 eV.", "As the Fermi level rises through the gap, the defect's charge goes from +1 to −1. (+1/−1) lies 1.29 eV above the valence-band top and 0.29 eV below the conduction-band bottom. It takes more than one electron at once, but there the charge 0 lies 0.10 eV higher, so near that a negative U isn't shown.", "Counting from the valence-band top, the study from r²SCAN+rVV10's energies, in the same gap, has (+1/−1) at 1.19 eV.", "At a charge of +1, it has 1 Se at 1.51 Å. At a charge of −1, it has 1 Al at 1.78 Å and 1 Sn at 1.88 Å."]}, "run_times": {"this_property": ["Our DFT code, r²SCAN single point, 2 runs (7 atoms): 9 s (4×4×4 k-mesh) and 14 s (245 k-points) on 4 vCPUs (AMD EPYC).", "Our DFT code, r²SCAN single point with band energies, 2 runs (7 atoms, 128 k-points): 9 s (bands at 3 k-points) and 23 s (bands at 126 k-points) on 4 vCPUs (AMD EPYC).", "Our DFT code, HSE06 single point with band energies (7 atoms, 5×5×5 k-mesh, bands at 2 k-points): 74 s on 16 vCPUs (Intel Xeon).", "Our DFT code, r²SCAN single point with band energies (7 atoms, 128 k-points, bands at 4 k-points): 13 s on 4 vCPUs (Intel Xeon).", "Our DFT code, r²SCAN DFPT Γ-point phonons, permittivity and Born charges with their ground state (7 atoms, 128 k-points, 432-point k-mesh for the density and further k-points of its own for the field's response): 2.2 min on 16 vCPUs (Intel Xeon).", "pydefect, finite-size charge corrections, 14 runs: 2 to 3 s each on 4 vCPUs (AMD EPYC), summing to 32 s.", "Its runs, timed or not, include those on the perfect crystal, and the semilocal search for the defect's structures."]}}